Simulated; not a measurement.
{"formula": "CuInSiS4", "space_group": "I-4", "property": "point defect", "of": {"defect": "Sn on In's site"}, "method": {"name": "r²SCAN supercell at one k-point, searched from several starting structures in PBEsol, corrected for its size, and set against HSE06's band edges", "program": "VASP 6.6.1, with our DFT code for the band edges and the permittivity, and pydefect 0.10.1 for the correction"}, "notes": ["Charges from +1 to −1 were calculated, in a supercell of 56 atoms whose images lie 11.2 Å apart. There, at one mean-value k-point, away from Γ, VASP relaxed ten defect structures with PBEsol, and then, with r²SCAN, the best at each charge that the defect held. A relaxation stops, often at its first step in the second functional, once it is predicted to gain under 4 meV more in the first or 8 meV in the second, and that gain is counted. One that runs out of steps may have up to 50 meV left. The size correction (after Kumagai and Oba) uses a static permittivity of 8.7 to 9.6 by axis.", "The remaining notes are on the crystal's structure and ground state.", "r²SCAN puts Cu's and Ag's filled d levels too high, so such a compound's gap is typically 0.6 to 1.1 eV too narrow, and can close."], "caution": "Some of these results are doubtful; see the notes after them.", "values": {"host_band_gap_eV": 2.72, "stable_charges": [1, 0, -1], "transition_levels": [{"charges": "+1/0", "above_valence_band_eV": 1.59, "below_conduction_band_eV": 1.13}, {"charges": "0/-1", "above_valence_band_eV": 1.89, "below_conduction_band_eV": 0.83}], "formation_energy_with_fermi_level_at_valence_band_top_eV": {"+1": -0.7, "0": 0.88, "-1": 2.77}, "formation_energy_with_fermi_level_in_mid_gap_eV": 0.66, "growth_for_these_energies": {"favours_the_defect": "most", "chemical_potentials_from_elements_at_0_K_eV": {"Sn": -0.49, "In": -1.24}, "in_equilibrium_with": ["solid SiS₂ from the Materials Project", "solid Cu₃SiS₄ from Alexandria", "solid SnSiS₃ (structure by analogy)", "solid CuInSnS₄ from the Materials Project"]}, "unpaired_electrons": {"+1": 0, "0": 1, "-1": 0}, "capture_of_a_carrier": {"charge_before": 0, "captures": "hole", "zero_phonon_line_eV": 1.59, "relaxation_energy_eV": 0.43, "mean_phonon_energy_meV": 32, "huang_rhys_factor": 13.4, "classical_barrier_to_nonradiative_capture_eV": 0.78, "emission_peak_if_radiative_eV": 1.16, "emission_width_at_300_K_eV": 0.37}}, "structure": {"cell": {"a": 5.597, "c": 9.74}, "sites": [["Cu", "2a", 0, 0, 0], ["In", "2b", 0, 0, 0.5], ["Si", "2c", 0, 0.5, 0.25], ["S", "8g", 0.2167, 0.2547, 0.1375]], "relaxed_in": "r²SCAN", "starting_structure": "a calculated one, made by putting other elements into a structure from the Materials Project or the Crystallography Open Database and relaxing it with the learned potential PET-OMat"}, "ground_state": {"method": "r²SCAN", "program": "our DFT code", "energy_above_hull_meV_per_atom": 0, "magnetic_order": "none"}, "notes_on_the_results": {"notes": ["Aligned by the mean electrostatic potential, HSE06's valence-band top lies 0.70 eV below r²SCAN's, and its conduction-band bottom 0.15 eV above r²SCAN's, whose gap is 1.86 eV with the supercell's settings. Unless it is said below, a deep level stays put while those edges move, so its depth changes by that edge's shift.", "At a charge of +1, it has 4 S at 2.46 Å, where In had 4 S at 2.49 Å. At a charge of 0, with one unpaired electron and 79% of the atoms' spin on one Sn and four S, it has 4 S at 2.61 Å, where In had 4 S at 2.49 Å. At a charge of −1, it has 4 S at 2.68 to 2.86 Å, where In had 4 S at 2.49 Å, and lies 0.3 Å off the site.", "At a charge of 0 the defect can capture a hole from the valence-band top, which frees 1.59 eV. The atoms then move, by 2.7 amu^½ Å in mass-weighted distance, and give 0.43 eV to phonons, so the emission peaks at 1.16 eV. Of that relaxation, 0.04 eV is the correction for the cell's size, mostly for the ions' polarisation beyond it. The motion and its forces are only those within the cell. By the forces that set off that motion, the phonons' mean energy is 32 meV, and so the Huang–Rhys factor is 13. That makes the band 0.28 eV wide at half its height in the cold, and 0.37 eV at 300 K. The two states' parabolas cross 0.78 eV up, which is the classical barrier to capture without light. Any error in HSE06's gap passes into these energies. Stiff modes rule the phonons' mean energy, so the Huang–Rhys factor is a lower bound. In our tests in GaN, this method's emission peaks were 0.15 to 0.9 eV too low.", "With the Fermi level less than 0.70 eV above the valence-band top its energy is below zero, so it would form until it had pushed the Fermi level back.", "Only the nearest neighbours are listed, so longer bonds may be left out. HSE06 often makes so wide a gap too narrow, by a few tenths of an eV or, in the widest, by over 2 eV, so levels may lie further from one edge or both than is given, and one just inside the true gap may be missed. The edges' error also passes into the formation energies of charged states, and of those with a shallow or localised carrier."], "on_the_method": {"known_error": "Twenty donors' levels were 0.15 eV from measured ones on average, but the seven deeper than 0.1 eV were 0.4 off and the worst 1.4; formation energies were 0.5 eV off for Schottky and Frenkel pairs, nearly all in halides, and a like calculation of neutral oxygen vacancies was 0.8 eV off."}}, "run_times": {"this_property": ["Our DFT code, r²SCAN single point (7 atoms, 4×4×4 k-mesh): 5 s on 4 vCPUs (Intel Xeon 6975P-C).", "Our DFT code, HSE06 single point with band energies (7 atoms, 4×4×4 k-mesh, bands at 1 k-point): 21 s on 16 vCPUs (AMD EPYC).", "Our DFT code, r²SCAN single point with band energies (7 atoms, 128 k-points, bands at 4 k-points): 6 s on 4 vCPUs (Intel Xeon 6975P-C).", "Our DFT code, r²SCAN DFPT Γ-point phonons, permittivity and Born charges with their ground state (7 atoms, 5×5×5 k-mesh, further k-points of its own for the field's response): 25 s on 16 vCPUs (AMD EPYC).", "pydefect, finite-size charge corrections, 11 runs: 2 s each on 4 vCPUs (Intel Xeon), summing to 22 s.", "Its runs, timed or not, include those on the perfect crystal, and any on an element, but not those behind its hull of competing phases."]}}